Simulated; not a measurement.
{"formula": "Cs3PmBi2Te6", "space_group": "C2/m", "property": "band gap", "method": {"name": "HSE06, without phonons or spin–orbit coupling, but for the values that name the coupling", "program": "Our DFT code (and our DFT code for the ground state's spin–orbit coupling)", "known_error": "In our tests on 56 compounds of Tl, Pb or Bi, HSE06 without spin–orbit coupling missed the measured gap by 0.5 eV on average, and was usually too wide."}, "notes": ["Real 4f levels can lie within the gap, and absorb light below it.", "In our tests on 16 gaps under 4 eV, HSE06 with the coupling was 0.2 eV narrower than measured on average, and it can be 1 eV narrower in an ionic crystal.", "Coordinates of k are in the reciprocal axes of the conventional cell.", "The remaining notes are on the crystal's structure and ground state.", "Pm is calculated as trivalent, with its 4f electrons held in the core, so their moment and levels are left out. Its PAW file is pslibrary's, regenerated with an added f projector that was set by agreement with VASP."], "structure": {"cell": {"a": 7.965, "b": 13.796, "c": 9.251, "beta": 106.68}, "sites": [["Cs", "2a", 0, 0, 0], ["Cs", "4g", 0, 0.3342, 0], ["Pm", "2d", 0, 0.5, 0.5], ["Bi", "4h", 0, 0.1667, 0.5], ["Te", "4i", 0.2297, 0, 0.6944], ["Te", "8j", 0.2326, 0.3325, 0.695]], "relaxed_in": "r²SCAN+rVV10", "starting_structure": "a calculated one from the Alexandria database"}, "values": {"band_gap_eV": 2.29, "gap_type": "indirect", "valence_top_at": "zone-boundary point k = (0, 1, 0.5)", "conduction_bottom_at": "zone-boundary point k = (0, 0, 0.5)", "least_direct_gap_eV": 2.4, "least_direct_gap_at": "zone-boundary point k = (0, 0, 0.5)", "band_gap_with_spin_orbit_eV": 1.57, "least_direct_gap_with_spin_orbit_eV": 1.71}, "ground_state": {"method": "r²SCAN+rVV10", "program": "Our DFT code, and our DFT code for spin–orbit coupling", "energy_above_hull_meV_per_atom": 5, "band_gap_eV": 2.05, "band_gap_with_spin_orbit_eV": 1.32, "magnetic_order_without_4f_moments": "none"}, "notes_on_the_results": {"notes": ["The gap with spin–orbit coupling is HSE06's, less the 0.72 eV that the coupling takes from the gap in r²SCAN+rVV10 on this structure. That is only an estimate. The least direct gap with it is estimated in the same way. HSE06 itself wasn't run with the coupling, which the build that ran it can't add with 4f electrons in the core.", "The remaining notes are on the crystal's structure and ground state.", "The earlier builds can't add it with PAW files that hold 4f electrons in the core. The two runs' gaps are 1.32 eV with the coupling and 2.05 eV without it, and the gap that is given adds that change to the ground state's own."]}, "run_times": {"this_property": ["Our DFT code, HSE06 single point with band energies (12 atoms, 3×3×3 k-mesh, bands at 7 k-points): 6.3 min on 16 vCPUs (Intel Xeon)."]}}